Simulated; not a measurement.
{"title": "Ta dissolved in Ru₂Al₃", "series": ["Guests in Ru₂Al₃, on the Al site", "Guests in Ru₂Al₃, on the Ru site", "Ta in intermetallic compounds, on a host atom's site"], "method": "Plane-wave PAW DFT in our DFT code, in a neutral periodic cell of the ideal crystal, of fixed size, at 0 K, with no zero-point energy or spin–orbit coupling. The learned potentials PET-MAD-S 1.6 and PET-OMat-S 1.0 proposed starting structures, and give none of the values. r²SCAN relaxed them with quicker settings: a 2×2×2 k-mesh, a smearing of 0.2 eV, coarser grids, larger cores for a host's late metals, and plane waves that fade out around 390 eV. r²SCAN's energies are single points at those structures, on a 5×5×5 mesh (interpolated from a coarser one) with that cutoff at 450 eV and a search for lower electronic and magnetic states, and are extrapolated from a smearing of 0.1 eV to none. PBEsol, RPBE and optB86b-vdW gave single points on the coarse mesh, with spin only where r²SCAN has moments and with those structures stretched to each one's own lattice, and take r²SCAN's correction for the mesh. Tantalum has 13 valence electrons.", "definitions": "A solution energy is that of putting one guest atom in the crystal, and is positive where that costs energy. The guest comes from body-centred cubic Ta. A removed host atom goes to a reservoir at either of two limits. Each is where the host meets that pure element (hexagonal close-packed Ru; face-centred cubic Al) or, if that comes first, where the other element's vacancies cost nothing. Each method has its own limits, which are named as in r²SCAN. These are outer bounds, which ignore antisites, the host's other compounds and any that the guest would form. A relaxation volume is by how much the defect would swell the crystal at a fixed shape (which the bulk modulus also assumes), from the cell's pressure. The strain energy is roughly what that swelling would take off the solution energy, and hasn't been taken off. A route's highest saddle includes the making of any vacancy, and so is its activation energy in equilibrium, along its easiest direction. Routes and sites that aren't listed aren't compared, and may be lower.", "known_errors": "These solution energies haven't been checked against measurements. In compounds, activation energies were on average 51% off the measured ones, and 9 of 10 were too high. That misses our mark for the values. In tests, a final mesh 1.6 times as dense moved 9 solution energies by 0.03 eV on average (0.9% of their size, and 0.06 eV at most). Cells of twice the size moved 15 solution energies by 0.05 eV on average (1.4% of their size, and 0.19 eV at most). VASP in our DFT code's place moved 9 solution energies by 0.01 eV on average (0.3% of their size, and 0.03 eV at most).", "doubts": ["Some of these results are doubtful; see the notes after them."], "host": {"name": "Ru₂Al₃", "structure": "Os₂Al₃ type", "space_group": "I4/mmm (139)", "r²SCAN lattice constants, Å": [3.077, 3.077, 14.287], "r²SCAN bulk modulus, GPa": 194, "supercell": "125 sites, at least 13.01 Å from their images", "formation energy, eV per atom": {"r²SCAN": -0.77, "PBEsol": -0.67, "RPBE": -0.67, "optB86b-vdW": -0.67}, "r²SCAN mean Bader charges, e": {"Ru": -2.96, "Al": 1.98}, "r²SCAN chemical potentials, in eV from the pure elements'": {"Ru-rich": {"Ru": 0.0, "Al": -1.28}, "Al-rich": {"Ru": -1.91, "Al": 0.0}}}, "sites": {"on the Ru site": {"solution energy, eV": {"against pure Ru": {"r²SCAN": 1.83, "PBEsol": 1.7, "RPBE": 1.7, "optB86b-vdW": 1.77}, "Ru-rich": {"r²SCAN": 1.83, "PBEsol": 1.7, "RPBE": 1.7, "optB86b-vdW": 1.77}, "Al-rich": {"r²SCAN": -0.09, "PBEsol": 0.02, "RPBE": 0.02, "optB86b-vdW": 0.09}}, "agreement": "r²SCAN, PBEsol, RPBE and optB86b-vdW put its value against pure Ru from 1.70 to 1.83 eV, a spread of 7% of r²SCAN's value.", "in r²SCAN": {"guest's nearest atoms' distances, Å": {"Ru": [2.51, 2.99, 2.99, 3.0, 3.0], "Al": [2.73, 2.73, 2.74, 2.74, 2.75, 2.75, 2.75, 2.75, 3.17]}, "guest's Bader charge, e": 0.35, "guest's Bader volume, Å³": 16.9, "guest's moment, μB": 0.0, "relaxation volume, Å³": 8.3, "those distances in the perfect crystal, Å": {"Al": [2.51, 2.51, 2.51, 2.51, 2.65, 2.65, 2.65, 2.65, 2.86], "Ru": [3.02, 3.08, 3.08, 3.08, 3.08]}, "guest's distance from the site, Å": 0.27, "largest move of a host atom, Å": 0.24, "strain energy of the fixed cell, eV": 0.02, "atoms around the guest (x y z from it, Å)": "Ru 0.00 0.00 -2.51; Al -1.70 1.70 -1.30; Al 1.70 1.69 -1.30; Al -1.70 -1.71 -1.30; Al 1.70 -1.70 -1.30; Al -1.58 1.57 1.60; Al 1.58 1.57 1.60; Al -1.58 -1.58 1.60; Al 1.58 -1.58 1.60; Ru 0.00 2.97 0.28; Ru -2.98 -0.01 0.28; Ru 2.98 -0.01 0.28; Ru 0.00 -2.99 0.28; Al 0.00 0.00 3.17"}}, "on the Al site": {"solution energy, eV": {"against pure Al": {"r²SCAN": -0.22, "PBEsol": -0.17, "RPBE": -0.16, "optB86b-vdW": -0.14}, "Ru-rich": {"r²SCAN": -1.49, "PBEsol": -1.29, "RPBE": -1.28, "optB86b-vdW": -1.26}, "Al-rich": {"r²SCAN": -0.22, "PBEsol": -0.17, "RPBE": -0.16, "optB86b-vdW": -0.14}}, "agreement": "r²SCAN, PBEsol, RPBE and optB86b-vdW put its value against pure Al from -0.22 to -0.14 eV, a spread of 36% of r²SCAN's value.", "in r²SCAN": {"guest's nearest atoms' distances, Å": {"Ru": [2.67, 2.67, 2.67, 2.67, 2.67, 2.67, 2.67, 2.67], "Al": [2.84, 2.84, 3.08, 3.08, 3.08, 3.08]}, "guest's Bader charge, e": 1.38, "guest's Bader volume, Å³": 12.5, "guest's moment, μB": 0.0, "relaxation volume, Å³": 5.0, "those distances in the perfect crystal, Å": {"Ru": [2.65, 2.65, 2.65, 2.65, 2.65, 2.65, 2.65, 2.65], "Al": [2.77, 2.77, 3.08, 3.08, 3.08, 3.08]}, "guest's distance from the site, Å": 0.0, "largest move of a host atom, Å": 0.07, "strain energy of the fixed cell, eV": 0.01, "atoms around the guest (x y z from it, Å)": "Ru -1.54 1.54 -1.53; Ru 1.54 1.54 -1.53; Ru -1.54 -1.54 -1.53; Ru -1.54 1.54 1.53; Ru -1.54 -1.54 1.53; Ru 1.54 -1.54 -1.53; Ru 1.54 1.54 1.53; Ru 1.54 -1.54 1.53; Al 0.00 0.00 -2.84; Al 0.00 0.00 2.84; Al 0.00 3.08 0.00; Al -3.08 0.00 0.00; Al 0.00 -3.08 0.00; Al 3.08 0.00 0.00", "each Wyckoff site's energy over the lowest, with the quicker settings, eV": [["2a", 0.0], ["4e", 0.75]]}}}, "compared": {"Ru-rich": {"lowest of these sites": {"r²SCAN": "Al site", "PBEsol": "Al site", "RPBE": "Al site", "optB86b-vdW": "Al site"}, "each route's highest saddle over the guest on its lowest site, eV": {"by Ru vacancies": {"r²SCAN": 8.91, "PBEsol": 8.39, "RPBE": 8.06, "optB86b-vdW": 8.26}, "by Al vacancies": {"r²SCAN": 3.47, "PBEsol": 3.37, "RPBE": 3.05, "optB86b-vdW": 3.19}}, "lowest of these routes": {"r²SCAN": "by Al vacancies", "PBEsol": "by Al vacancies", "RPBE": "by Al vacancies", "optB86b-vdW": "by Al vacancies"}}, "Al-rich": {"lowest of these sites": {"r²SCAN": "Al site", "PBEsol": "Al site", "RPBE": "Al site", "optB86b-vdW": "Al site"}, "each route's highest saddle over the guest on its lowest site, eV": {"by Ru vacancies": {"PBEsol": 3.91, "RPBE": 3.58, "optB86b-vdW": 3.81}, "by Al vacancies": {"PBEsol": 4.49, "RPBE": 4.18, "optB86b-vdW": 4.3}}, "lowest of these routes": {"r²SCAN": "by Ru vacancies", "PBEsol": "by Ru vacancies", "RPBE": "by Ru vacancies", "optB86b-vdW": "by Ru vacancies"}}}, "notes_on_the_results": {"doubts": ["The route by Ru vacancies has doubts, which its own record lists.", "The route by Al vacancies has doubts, which its own record lists."]}, "run_times": ["r²SCAN relaxation of the perfect supercell, in our DFT code (125 atoms): 48 s on 16 vCPUs (AMD EPYC).", "r²SCAN single points at the full cutoff, on the fine mesh with a search for lower electronic states, and on the coarse mesh, in our DFT code, 3 runs (125 atoms): 29 to 37 s each on one H100.", "single points in PBEsol, RPBE, optB86b-vdW, in our DFT code, 3 runs (125 atoms): 10 to 12 s each on one H100.", "relaxations of a reference crystal or molecule in each functional, in our DFT code, 8 runs (1 to 5 atoms): 5 to 53 s each on 8 vCPUs (AMD EPYC).", "a search for single sites' forms with the learned potential PET-MAD-S 1.6, which only proposes structures, 2 runs (125 atoms): 99 to 165 s each on 4 vCPUs (AMD EPYC).", "r²SCAN relaxations of one site, in our DFT code, 2 runs (125 atoms): 129 to 244 s each on 8 vCPUs (AMD EPYC)."]}